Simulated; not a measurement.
{"formula": "KMgH3", "space_group": "Pm-3m", "property": "orbital make-up of the electronic states", "method": {"name": "r²SCAN, with Löwdin's projections of the states", "program": "our DFT code", "known_error": "In our tests on 61 crystals, our DFT code and VASP agreed within 0.05 eV on a centre and 1 point on a share nine times in ten, but another choice of orbitals often changes a share by 10 to 60% of itself, and typically moves a centre by 0.1 eV, or by 0.3 for an early metal's d and 0.7 for a metal's p."}, "notes": ["Our DFT code projects the states on free atoms' orbitals, made orthogonal by Löwdin's method, and our own script averages over energy, so counts and shares are approximate.", "A shell's centre is the mean energy of the middle 80% of its filled states, over all its element's atoms, and its marks are the means around their 10% and 90% points. Its count includes its share of the bonds, so a formally empty shell has one too.", "Energies are from the valence-band top, and states are counted down to −12 eV, or −17 for K 3p. A shell may have gaps between its marks, so its centre is a mean and needn't be a level. Weight in a distant band can pull a mark far out, and the centre too.", "The shares of the highest filled and the lowest empty state are means over any states that are degenerate with them. Those within 0.3 eV can differ, since a flatter band nearby can outweigh that state.", "The remaining notes are on the crystal's structure and ground state.", "The gap in r²SCAN is typically 20 to 30% too narrow, by our tests."], "caution": "Some of these results are doubtful; see the notes after them.", "values": {"filled_shells": {"K 3p": {"electrons_per_atom": 6.0, "centre_eV": -12.79, "lower_mark_eV": -12.9, "upper_mark_eV": -12.7}, "H 1s": {"electrons_per_atom": 1.6, "centre_eV": -1.87, "lower_mark_eV": -3.8, "upper_mark_eV": -0.6}}, "shares_within_0.3_eV_of_the_valence_band_top_percent": {"H 1s": 97, "the rest": 3}, "shares_within_0.3_eV_of_the_conduction_band_bottom_percent": {"H 1s": 3, "the rest": 97}, "shares_of_the_highest_filled_state_percent": {"H 1s": 99, "the rest": 1}, "shares_of_the_lowest_empty_state_percent": {"the rest": 100}}, "structure": {"cell": {"a": 3.992}, "sites": [["K", "1a", 0, 0, 0], ["Mg", "1b", 0.5, 0.5, 0.5], ["H", "3c", 0, 0.5, 0.5]], "relaxed_in": "r²SCAN", "starting_structure": "a measured one from the Crystallography Open Database"}, "ground_state": {"method": "r²SCAN", "program": "our DFT code", "energy_above_hull_meV_per_atom": 0, "magnetic_order": "none"}, "notes_on_the_results": {"notes": ["The highest energy at which K 3p holds most of the states is −12.62 eV, and the next band begins 7.10 eV above that.", "The rest of the states lies in shells that aren't named, such as most elements' outer s, or in no orbital, as between the atoms. At the conduction-band bottom it is so large that the named shells are a poor description. Most metals' empty p shells aren't projected on, so their neighbours' counts and shares take in part of that weight.", "The remaining notes are on the crystal's structure and ground state.", "Learned potentials relaxed some other structures of this formula and put them higher, and DFT didn't calculate them, so one may still be lower."]}, "run_times": {"this_property": ["Our DFT code, r²SCAN single point with density of states (5 atoms, 7×7×7 k-mesh, 14×14×14 k-mesh for the density of states): 3 s on 4 vCPUs (AMD EPYC)."]}}